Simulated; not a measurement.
{"formula": "NaLi2CuS2", "space_group": "Ibam", "property": "orbital make-up of the electronic states", "method": {"name": "r²SCAN, with Löwdin's projections of the states", "program": "our DFT code", "known_error": "In our tests on 61 crystals, our DFT code and VASP agreed within 0.05 eV on a centre and 1 point on a share nine times in ten, but another choice of orbitals often changes a share by 10 to 60% of itself, and typically moves a centre by 0.1 eV, or by 0.3 for an early metal's d and 0.7 for a metal's p."}, "notes": ["Our DFT code projects the states on free atoms' orbitals, made orthogonal by Löwdin's method, and our own script averages over energy, so counts and shares are approximate.", "A shell's centre is the mean energy of the middle 80% of its filled states, over all its element's atoms, and its marks are the means around their 10% and 90% points. Its count includes its share of the bonds, so a formally empty shell has one too.", "Energies are from the valence-band top, and states are counted down to −12 eV, or −17 for S 3p. A shell may have gaps between its marks, so its centre is a mean and needn't be a level. Weight in a distant band can pull a mark far out, and the centre too.", "The shares of the highest filled and the lowest empty state are means over any states that are degenerate with them. Those within 0.3 eV can differ, since a flatter band nearby can outweigh that state.", "The remaining notes are on the crystal's structure and ground state.", "r²SCAN puts Cu's and Ag's filled d levels too high, so such a compound's gap is typically 0.6 to 1.1 eV too narrow, and can close."], "caution": "Some of these results are doubtful; see the notes after them.", "structure": {"cell": {"a": 5.77, "b": 11.682, "c": 6.372}, "sites": [["Na", "4a", 0, 0, 0.25], ["Li", "8g", 0, 0.2619, 0.25], ["Cu", "4d", 0.5, 0, 0], ["S", "8j", 0.2446, 0.3587, 0]], "relaxed_in": "r²SCAN", "starting_structure": "a calculated one, made by putting other elements into a structure from the Materials Project or the Crystallography Open Database and relaxing it with the learned potential PET-OMat"}, "values": {"filled_shells": {"Cu 3d": {"electrons_per_atom": 9.7, "centre_eV": -1.28, "lower_mark_eV": -2.9, "upper_mark_eV": -0.5}, "S 3p": {"electrons_per_atom": 5.3, "centre_eV": -2.37, "lower_mark_eV": -3.8, "upper_mark_eV": -0.6}}, "shares_within_0.3_eV_of_the_valence_band_top_percent": {"Cu 3d": 62, "S 3p": 26, "the rest": 12}, "shares_within_0.3_eV_of_the_conduction_band_bottom_percent": {"S 3p": 2, "the rest": 98}, "shares_of_the_highest_filled_state_percent": {"Cu 3d": 62, "S 3p": 24, "the rest": 13}, "shares_of_the_lowest_empty_state_percent": {"the rest": 100}}, "ground_state": {"method": "r²SCAN", "program": "our DFT code", "energy_above_hull_meV_per_atom": 44, "magnetic_order": "none"}, "notes_on_the_results": {"notes": ["The rest of the states lies in shells that aren't named, such as most elements' outer s, or in no orbital, as between the atoms. At the conduction-band bottom it is so large that the named shells are a poor description. Most metals' empty p shells aren't projected on, so their neighbours' counts and shares take in part of that weight."]}, "run_times": {"this_property": ["Our DFT code, r²SCAN single point with density of states (12 atoms, 5×5×5 k-mesh, 11×11×11 k-mesh for the density of states): 22 s on 16 vCPUs (Intel Xeon)."]}}